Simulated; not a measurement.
{"defect": "H in place of O", "place": "8.3 Å from the electrode's outer plane at interface 1, in the amorphous HfO₂", "stack": "amorphous HfO₂ between TiN(001) electrodes", "series": ["H in place of O, in a stack of amorphous HfO₂ between TiN(001) electrodes, by its depth", "Impurities in place of O in the middle of the oxide, in a stack of amorphous HfO₂ between TiN(001) electrodes, by the element", "H in place of O in the middle of the oxide, for amorphous HfO₂ between electrodes, by the electrode"], "model": "The clean cell has 289 atoms and an area of 116 Å², with sides of 10.8 and 10.8 Å. It repeats the electrode and the oxide with no vacuum, so it's a shorted capacitor with two interfaces, whose outer planes of metal are 18.8 Å apart. The electrode is 5 atomic planes of rock-salt TiN(001). It has r²SCAN's lattice. The oxide has its exact formula, with no further oxygen for the electrode. So thin a glass lies partly in layers along the electrodes. The learned potential PET-MAD melted the oxide and cooled it over 19 ps to its bulk's density, with springs that kept the electrode whole and the layers from mixing. r²SCAN took the lowest of 3 such stacks, tried 14 local disturbances on it (none of the last round lowered it by over 0.06 eV), and relaxed its atoms and period. It is one model, and a real interface has many structures. A barrier comes from a straight line through the oxide's inner potentials, extended towards the metal, though in a glass they can bend. ", "method": "Plane-wave PAW DFT, with waves that fade out about a cutoff of 510 eV and end at 561, a shifted 2×2×1 k-mesh and 0.2 eV of Gaussian smearing, extrapolated to none. The meta-GGA r²SCAN and the screened hybrid HSE06 each relaxed all the atoms, and the meta-GGA LAK is a single point on r²SCAN's structures. Each functional's last run had a search for lower electronic states, and a free spin unless a note says otherwise. A hybrid gives the oxide the widest gap of these, and is the least suited to the metal. The learned potential PET-MAD relaxed 14 starts at this site. r²SCAN relaxed 3 of the resulting forms, and then the lowest with its ions moved as for a higher and a lower charge. HSE06 began from r²SCAN's lowest, from any near rival of another charge, and with those moves if a level lay near the Fermi level. Before r²SCAN's lowest form was chosen, another learned potential relaxed 64 distortions of the best so far, and r²SCAN relaxed 1 of the new forms that it gave. The lattice is the clean stack's. Every formation energy includes r²SCAN's step to a 4×4×1 mesh, which is +0.02 eV. The oxide's band edges are its bulk's in the same functional, lined up by the potential at its inner atoms. A glass's lie in the tails of its bands. The cell is neutral, so any charge on the defect comes from the electrodes, whose Fermi level sets it. Every value is for this cell's 8.6 × 10¹³ defects per cm², with no correction to a lone defect. Inside the oxide that density favours smaller charges, lowers a positive defect's levels and raises a negative one's. No value has vibrations or temperature.", "known_errors": "Against 10 measured barriers for electrons, in stacks with stoichiometric interfaces, HSE06 was 1.34 eV off on average (42% of their size), mostly too low. That failed our check, as it did no better between like cases than predicting no change. Against 8 measured barriers for electrons, in stacks with oxidised interfaces, HSE06 was 0.80 eV off on average (25% of their size), mostly too low. That failed our check, as it did no better between like cases than predicting no change. A defect's shift of the barrier had the measured sign in 9 of 9 cases in HSE06, as a median over sites, though 7 of those medians were under 0.1 eV. No formation energy or size of a shift was checked. Where this model's barriers differ from a real gate's, a defect inside the oxide can take another charge there, and its energy differs by about its charge times that. In r²SCAN, doubling the cell's area (at one k-point) lowered the formation energies of charged defects inside the oxide by 0.07 to 0.21 eV in HfO₂ (four cases, averaging 3.5% of their mean size) and by 0.4 to 0.5 eV in SiO₂ (three, 23%). It moved two in amorphous Al₂O₃ by −0.1 and +0.7 eV, the second of which had rebuilt the small cell's glass, and two at an interface by up to 0.06 eV. A harder search, from other random starts, agreed within 0.02 eV in 22 of 23 sampled cases, and lowered one O vacancy in a glass by 1.4 eV (23%). Both used only PET-MAD. Further starts from another learned potential lowered 5 of 50 cases by over 0.1 eV, by a median of 0.4 eV (19%) and up to 4.8, and the method says whether this case had those. No search annealed, so a lower form can still be missed, above all in a glass.", "notes": ["In HSE06 and r²SCAN the bonding also changed over 5 Å from the defect (O145–Hf190 and Hf156–O179), which is particular to this model, and the bands' shifts include that dipole."], "conventions": "A formation energy exchanges atoms with H₂ molecules and O₂ molecules. Edges and peaks count from the Fermi level, and the near atoms' places from the defect, with z rising through the oxide from interface 1 to 2. The barrier runs from the Fermi level to the oxide's conduction edge, and HSE06's is for its own relaxed stack. The bands' shift fades towards a far electrode because the two are shorted. A peak is one in the density of Kohn–Sham states on the oxide's atoms near the defect, between −5 and +2.8 eV, and isn't a charge transition level. An orbital of both spins that lay wholly on those atoms would count as two states. The defect's charge state counts from the clean site, and is inferred from the count of electrons, the spin and the electrode's gain of Bader electrons, where those agree. Other charge states are given if they were found within 0.7 eV in r²SCAN, or 0.35 in HSE06. The electrode's gain is a tenth to four fifths of the charge, since the oxide's polarisation offsets part of it, and its outer layer can take part.", "the_site_in_the_clean_stack_in_r²SCAN": [{"atom": "O250", "bonds_angstrom": ["Hf 2.02", "Hf 2.15", "Hf 2.19"], "bader_charge": -1.35}], "formation_energy_eV": {"HSE06": 5.24, "LAK": 5.45, "r²SCAN": 5.4}, "inferred_charge_state": {"HSE06": "+1", "LAK": "+1", "r²SCAN": "+1"}, "electron_barrier_of_the_clean_interface_eV": {"HSE06": 1.36, "LAK": 1.04, "r²SCAN": 1.04}, "agreement_of_the_functionals": {"formation_energy": "the same sign in all, with a spread of 0.21 eV, or 4% of its mean size"}, "relaxed_structure": {"HSE06": {"bonds_angstrom": {"H290": {"Hf199": 2.0, "Hf260": 2.13, "Hf252": 2.27}}, "new_bonds_between_host_atoms_angstrom": {"O145–Hf190": 2.71, "O241–Hf260": 2.15, "Hf252–O280": 2.48}, "broken_bonds_angstrom": {"Hf156–O179": 2.84, "Hf190–O241": 3.14, "O191–Hf260": 3.09}, "largest_move_of_a_host_atom_angstrom": {"within 5 Å": 0.87, "beyond": 0.33}, "near_atoms_angstrom": {"H290": [0.0, 0.0, 0.0], "Hf199": [0.38, -1.93, -0.35], "Hf260": [-0.26, -0.03, 2.12], "O241": [0.98, 1.53, 1.32], "Hf252": [-0.08, 2.26, -0.22], "O280": [-1.83, 0.98, 0.99], "O149": [-1.3, -1.73, 0.97], "O135": [1.31, 1.58], "O208": [1.07, -0.94, -2.0], "O214": [-1.68, -1.04, -1.61], "O201": [-1.02, 1.74, -1.93], "O240": [1.5, 1.92, -1.56], "Hf138": [-2.96, -0.45, -0.13], "O282": [3.02, -0.32, -0.06], "Hf275": [-0.57, 0.0, -3.04], "Hf189": [2.7, 0.35, -1.99], "Hf231": [2.78, 0.54, 1.85]}}, "r²SCAN": {"bonds_angstrom": {"H290": {"Hf199": 1.99, "Hf260": 2.12, "Hf252": 2.28}}, "new_bonds_between_host_atoms_angstrom": {"O145–Hf190": 2.71, "O241–Hf260": 2.14, "Hf252–O280": 2.49}, "broken_bonds_angstrom": {"Hf190–O241": 3.13, "O191–Hf260": 3.1}, "largest_move_of_a_host_atom_angstrom": {"within 5 Å": 0.87, "beyond": 0.32}}}, "electrons": {"HSE06": {"oxide_edges_nearest_the_defect_in_the_clean_stack_eV": {"valence": -4.31}, "those_edges_as_the_layer_of_defects_shifts_them_eV": {"valence": -4.59, "conduction": 0.96}, "peaks_that_it_adds_in_that_gap": [{"eV": -4.44, "state": "filled", "states_on_the_near_atoms": 1.7, "mostly_on": ["H290", "O282"]}], "bader_electrons_gained_by_the_electrode": 0.44, "bader_charges": {"H290": -0.58, "Hf199": 2.71, "Hf260": 2.69, "Hf252": 2.73}, "their_changes_from_the_clean_stack": {"Hf199": -0.07, "Hf260": -0.05, "Hf252": -0.04}, "spin_on_the_near_atoms_muB": 0.0, "shift_of_the_oxide's_bands_eV_by_distance_from_that_interface": {"4 Å": -0.16, "7 Å": -0.24, "10 Å": -0.3, "12 Å": -0.17, "15 Å": -0.12}}, "LAK": {"oxide_edges_nearest_the_defect_in_the_clean_stack_eV": {"valence": -3.68, "conduction": 0.9}, "those_edges_as_the_layer_of_defects_shifts_them_eV": {"valence": -3.96, "conduction": 0.62}, "peaks_that_it_adds_in_that_gap": "none found", "bader_electrons_gained_by_the_electrode": 0.44, "bader_charges": {"H290": -0.61, "Hf199": 2.72, "Hf260": 2.7, "Hf252": 2.73}, "their_changes_from_the_clean_stack": {"Hf199": -0.06, "Hf260": -0.04, "Hf252": -0.04}, "spin_on_the_near_atoms_muB": 0.0, "shift_of_the_oxide's_bands_eV_by_distance_from_that_interface": {"4 Å": -0.16, "7 Å": -0.23, "10 Å": -0.29, "12 Å": -0.17, "15 Å": -0.11}}, "r²SCAN": {"oxide_edges_nearest_the_defect_in_the_clean_stack_eV": {"valence": -3.53}, "those_edges_as_the_layer_of_defects_shifts_them_eV": {"valence": -3.79, "conduction": 0.65}, "peaks_that_it_adds_in_that_gap": "none found", "bader_electrons_gained_by_the_electrode": 0.43, "bader_charges": {"H290": -0.58, "Hf199": 2.67, "Hf260": 2.64, "Hf252": 2.68}, "their_changes_from_the_clean_stack": {"Hf199": -0.07, "Hf260": -0.05, "Hf252": -0.04}, "spin_on_the_near_atoms_muB": 0.0, "shift_of_the_oxide's_bands_eV_by_distance_from_that_interface": {"4 Å": -0.15, "7 Å": -0.22, "10 Å": -0.28, "12 Å": -0.16, "15 Å": -0.11}}}, "run_times": ["search of the defect's forms with the learned potential PET-MAD (289 atoms): 193 s on 16 vCPUs (AMD EPYC).", "relaxation with r²SCAN, 2 runs (289 atoms): 139 to 1,060 s each on 16 vCPUs (AMD EPYC, Intel Xeon 6975P-C).", "single point with r²SCAN, 4 runs (289 atoms): 343 to 2,262 s each on 32 vCPUs (AMD EPYC, AMD EPYC 9755).", "relaxation with r²SCAN, 6 runs (289 atoms): 906 to 1,648 s each on 32 vCPUs (AMD EPYC 9755, Intel Xeon).", "relaxations with a learned potential, and not DFT (289 atoms): 15 s on one shared H100.", "single point with HSE06 (289 atoms): 304 s on one H200.", "relaxation with HSE06 (289 atoms): 69 s on one H200.", "single point with HSE06, 2 runs (289 atoms): 296 to 403 s each on one H100.", "relaxation with HSE06 (289 atoms): 2,011 s on 60 vCPUs (AMD EPYC).", "run in the DFT code that needed a larger machine (289 atoms): 3,006 s on 60 vCPUs (AMD EPYC).", "relaxation with HSE06 (289 atoms): 42 s on one H100.", "single point with LAK, 2 runs (289 atoms): 721 to 1,251 s each on 32 vCPUs (AMD EPYC)."]}